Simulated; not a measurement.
{"step": "HCOOH* → HCOO* + H*", "covered_by": "dmbd*, 2 in the cell, or 1.3 a nm²", "abbreviations": {"dmbd": "2,3-dimethylbutadiene, C6H10"}, "face": "Ru(0001)", "about": "Part of a network of reactions for the thermal atomic layer deposition of Ru on itself. The slab was cut from the crystal at rev-vdW-DF2's lattice (a = 2.711, c = 4.276 Å), and is 6.4 Å thick, with its lowest 50% of atoms held. In rev-vdW-DF2's tests of this slab with Cl, CO and an adatom, a finer k-mesh than the energies' moved an energy of adsorption by up to 0.01 eV (0.5%), a wider cell (where the site was the same) by 0.01 eV (0.6%), and more held layers by 0.07 eV (3.3%), where the percentages are of those energies' mean size.", "method": "Plane-wave PAW DFT in our DFT code. rev-vdW-DF2 made the structures and vibrations, from starts that learned potentials proposed, and r²SCAN+rVV10, optB88-vdW and RPBE are single points on those structures. optB88-vdW is close kin to rev-vdW-DF2, so their agreement shows little. RPBE has no dispersion, so it binds large fragments too weakly, to the slab and to each other. A star marks what is adsorbed. Energies are electronic, with no zero-point energy unless they say so. PET-MAD ran with D3 dispersion. The slab is Ru100, with its lowest 50 atoms held, in a cell of 1.59 nm² by 25 Å, with a dipole correction. Its k-mesh is 2×2 shifted for structures and 3×3 shifted for energies, which are extrapolated from a Gaussian smearing of 0.2 eV. Each energy had a search for lower electronic states. rev-vdW-DF2's also tested for a magnet, and the other methods have spin only where it found one. In a bond or a structure the slab's atoms are marked (s) and the layer's (l), and z is from the slab's highest atom under the layer alone. Atoms count as bonded within 1.22 times the sum of their covalent radii plus 0.1 Å, and hollows of different stacking aren't told apart. Wavenumbers are with the slab held still, so by the reduced mass the stretch of a bond to one of its atoms is too low, by up to about half where that atom is much the lighter. The layer is held still too, so the stretch of a heavy atom's bond to one of its light atoms can be several times too low. The layer's copies are spectators, and whatever the equation names is added to them. Every structure has that same count, which stay whole on the slab but are arranged anew, and its energy is taken against the layer alone, as its own search arranged it, which needn't be the lowest way. What is added can squeeze the spectators into the rest of a small cell, which can cost more than on a wide face at this coverage. Only a metal atom that is added, bare or in a complex, may bond to spectators, and not if one of its ligands is their like. Any other bond to one counts as another species, and so as another step. Whether such a layer would form, or last at a process's temperature, isn't tested here. Each reactant and product is at its lowest found, in a cell of its own with the whole layer.", "the_layer_alone_in_rev-vdW-DF2": {"copies_by_their_bonds": {"C to 1 Ru (×2); C to 2 Ru; C to 3 Ru; H to 1 Ru (×2)": 1, "C to 1 Ru (×3); C to 3 Ru": 1}}, "search": "The learned potential PET-MAD began 18 scans and 40 guesses with the bonds half made, tried tops in 112 further arrangements of the spectators, and refined the lowest. DFT tried 3 of its lowest paths, and a lower one may exist. Moves between sites, of the spectators too, are taken to be faster than the step.", "known_errors": ["Against 15 barriers of small molecules on Ru, Rh, Ir and NiAl, derived from measurements (three are those of functionals that match molecular beams, one of them RPBE), the mean absolute error was 0.41 eV (46% of the mean size) in rev-vdW-DF2, 0.50 (55%) in r²SCAN+rVV10, 0.35 (39%) in optB88-vdW and 0.16 (18%) in RPBE. On average rev-vdW-DF2 put the 7 from the gas 0.56 eV (77%) too low, the 5 splittings on the surface 0.29 eV (31%) too low and the 3 recombinations 0.28 eV (22%) too high. In rev-vdW-DF2, 29 differences between them of over 0.2 eV (0.87 on average) were 58% off, and 86% had the right sign. So rev-vdW-DF2 missed our pass mark (0.2 eV and 25%, with differences under 50% off and 85% right in sign). RPBE met it. Trends between faces are barely tested. No measured case had a halogen, a precursor or a large ligand, or was on Mo or a silicide.", "That check is of clean faces. Among spectators only two values were checked, water's binding among O on Ru and CO's barrier to burning among O on Rh (with 0.44 of a layer, against the measured 0.5), and the mean absolute error was 0.18 eV (20% of the mean size) in rev-vdW-DF2, 0.33 (37%) in r²SCAN+rVV10, 0.18 (21%) in optB88-vdW and 0.27 (30%) in RPBE. These are too few for a pass.", "A lower arrangement may exist. A fragment that is no step's reactant has seldom had such a start.", "Of 161 random states and tops on covered faces, a search twice as long from another seed found one lower by over 0.1 eV for 29 (18%), by 1.12 eV at most, and only a higher one for 25. It found one for 1 of the 2 that had none.", "In 14 random cases with no spin in the narrower cells, VASP's r²SCAN+rVV10 gave the saddles' heights over their two ends within 0.008 eV of this program's on average (1.0% of their mean size), and 0.04 eV at worst."], "outcome": "The top is a saddle that was converged on DFT's forces, with a negative curvature along its mode. DFT relaxations from its two sides gave the structures before and after it. Those could stop at 0.05 eV/Å, so either may be a shelf and no true minimum.", "top_above_the_reactants_eV": {"covered": {"rev-vdW-DF2": 0.22, "r²SCAN+rVV10": 0.22, "optB88-vdW": 0.15, "RPBE": 0.32, "range": "0.17 eV, 75% of their mean size (0.07 eV without RPBE)"}, "clean": {"rev-vdW-DF2": 0.31, "r²SCAN+rVV10": 0.32, "optB88-vdW": 0.33, "RPBE": 0.39}}, "top_above_the_free_molecule_eV": {"covered": {"rev-vdW-DF2": -0.61, "r²SCAN+rVV10": -0.76, "optB88-vdW": -0.64, "RPBE": 0.18, "range": "0.94 eV, 172% of their mean size (0.15 eV without RPBE)", "signs": "differ, but only by RPBE's"}, "clean": {"rev-vdW-DF2": -0.53, "r²SCAN+rVV10": -0.7, "optB88-vdW": -0.54, "RPBE": 0.2}}, "top_above_the_products_eV": {"covered": {"rev-vdW-DF2": 1.37, "r²SCAN+rVV10": 1.52, "optB88-vdW": 1.3, "RPBE": 1.19, "range": "0.33 eV, 25% of their mean size (0.22 eV without RPBE)"}, "clean": {"rev-vdW-DF2": 1.39, "r²SCAN+rVV10": 1.55, "optB88-vdW": 1.39, "RPBE": 1.24}}, "reaction_energy_eV": {"covered": {"rev-vdW-DF2": -1.15, "r²SCAN+rVV10": -1.3, "optB88-vdW": -1.15, "RPBE": -0.87, "range": "0.43 eV, 38% of their mean size (0.15 eV without RPBE)", "signs": "agree"}, "clean": {"rev-vdW-DF2": -1.07, "r²SCAN+rVV10": -1.23, "optB88-vdW": -1.06, "RPBE": -0.86}}, "rise_of_the_top_from_the_clean_face_eV": {"rev-vdW-DF2": -0.08, "r²SCAN+rVV10": -0.06, "optB88-vdW": -0.1, "RPBE": -0.02, "range": "0.08 eV, of values near zero (0.04 eV without RPBE)", "signs": "too near zero to tell"}, "rates": {"about": "By transition-state theory, at kT/h over the highest in free energy of the top and the two sides, with no tunnelling, diffusion or count of equivalent paths. Where two fragments meet, a constant is per site, and is to be multiplied by both coverages. The adsorbate's atoms vibrate harmonically on a rigid slab, with imaginary modes and those under 50 cm⁻¹ raised to that, which understates the entropy of what is loosely bound. They leave out the layer's own vibrations and the entropy of its arrangements.", "°C": [200, 300, 400], "forward": {"rev-vdW-DF2_zero_point_change_to_the_top_eV": -0.18, "rev-vdW-DF2_prefactor_over_the_top_at_300_°C_per_s": "8.4e+12", "log10_rate_constant_per_s": {"rev-vdW-DF2": [12.5, 12.6, 12.7], "r²SCAN+rVV10": [12.5, 12.6, 12.7], "optB88-vdW": [13.0, 13.1, 13.1], "RPBE": [11.4, 11.7, 12.0], "range": [1.6, 1.4, 1.1], "range_without_RPBE": [0.5, 0.5, 0.4]}}, "backward": {"rev-vdW-DF2_zero_point_change_to_the_top_eV": -0.09, "rev-vdW-DF2_prefactor_over_the_top_at_300_°C_per_s": "4.8e+13", "log10_rate_constant_per_s": {"rev-vdW-DF2": [0.0, 2.5, 4.2], "r²SCAN+rVV10": [-1.6, 1.1, 3.1], "optB88-vdW": [0.5, 2.9, 4.6], "RPBE": [1.9, 4.0, 5.5], "range": [3.5, 2.9, 2.4], "range_without_RPBE": [2.1, 1.8, 1.5]}}, "from_the_gas": {"about": "Of an ideal gas that is trapped at every collision, and then either leaves or takes this step, on 15 sites a nm². It assumes a free way to where the path begins, which may be a ready hole in the layer, so the real chance may be orders of magnitude lower.", "collisions_per_site_and_s_at_10_Pa": [12000.0, 11000.0, 10000.0], "log10_chance_per_collision_if_the_way_in_is_free": {"rev-vdW-DF2": [0.0, 0.0, 0.0], "r²SCAN+rVV10": [0.0, 0.0, 0.0], "optB88-vdW": [0.0, 0.0, 0.0], "RPBE": [-4.2, -4.0, -3.8], "range": [4.2, 4.0, 3.8], "range_without_RPBE": [0.0, 0.0, 0.0]}}}, "in_rev-vdW-DF2": {"apart": {"HCOOH*": "O to 1 Ru", "H*": "H to 3 Ru", "HCOO*": "O to 1 Ru (×2)"}, "along_the_path": {"before": {"eV_against_the_top_on_the_structures_mesh": -0.21, "parting_O4–H5_Å": 1.04, "bonded": "O to 1 Ru"}, "top": {"eV_against_the_top_on_the_structures_mesh": 0.0, "parting_O4–H5_Å": 1.38, "bonded": "O to 1 Ru; H to 2 Ru"}, "after": {"eV_against_the_top_on_the_structures_mesh": -1.12, "parting_O4–H5_Å": 2.49, "bonded": "O to 1 Ru (×2); H to 3 Ru"}}, "at_the_top": {"bonds_to_the_slab_Å": {"O1–Ru(s)": [2.13], "H5–Ru(s)": [2.0, 2.0]}, "own_bonds_Å": {"O1–C2": 1.27, "C2–H3": 1.11, "C2–O4": 1.26}, "bader_charge_e": -0.44, "bader_charges_e": {"O1": -1.14, "C2": 1.58, "H3": 0.06, "O4": -1.08, "H5": 0.14}, "work_function_eV": {"the_layer_alone": 4.05, "with_it": 3.99}, "wavenumbers_cm-1": "989i 60 91 106 232 292 297 623 686 824 963 1295 1327 1547 2894", "to_the_nearest_spectators_Å": ["O1–H(l) 2.54", "C2–H(l) 3.75"], "structure_Å": "O1 0.00 0.00 2.08; C2 0.01 -0.94 2.92; H3 0.02 -0.64 3.99; O4 0.02 -2.19 2.70; H5 -0.01 -2.42 1.34; Ru(s) -0.01 -0.17 -0.05; Ru(s) -1.39 -2.51 -0.11; Ru(s) 1.36 -2.51 -0.11; H(l) -1.05 2.29 1.75; H(l) -3.64 -0.16 2.68"}}, "notes": ["Some of the clean face's values are from a cell of another width."], "doubts": ["The barrier to getting through the layer from the gas has no estimate here, and may be what limits this step."], "run_times": ["a search for a fragment's layers with the learned potential PET-MAD (212 atoms): 4,407 s on 16 vCPUs (AMD EPYC).", "anneals by molecular dynamics, and relaxations with a learned potential, and not DFT (132 atoms): 113 s on one shared H100.", "relaxations with a learned potential, and not DFT (132 atoms): 1 s on one shared H100.", "rev-vdW-DF2 relaxation of a slab in our DFT code, 4 runs (132 atoms): 158 to 423 s each on 16 vCPUs (AMD EPYC).", "a run of our DFT code that needed more memory (132 atoms): 815 s on 16 vCPUs (AMD EPYC).", "rev-vdW-DF2 single point on a slab in our DFT code, with a search for lower electronic states (132 atoms): 463 s on 32 vCPUs (AMD EPYC).", "a search for a fragment's poses with the learned potential PET-MAD (105 atoms): 618 s on 16 vCPUs (AMD EPYC).", "a search for a step's saddles with the learned potential PET-MAD, 2 runs (105 to 137 atoms): 1,707 to 3,404 s each on 16 vCPUs (Intel Xeon).", "a search for a fragment's poses among spectators with the learned potential PET-MAD (137 atoms): 531 s on 16 vCPUs (AMD EPYC).", "rev-vdW-DF2 search for a saddle and its ends in our DFT code, with the learned potential PET-MAD choosing the steps (137 atoms): 1,757 s on 16 vCPUs (AMD EPYC).", "r²SCAN+rVV10 single point on a slab in our DFT code, with a search for lower electronic states, 2 runs (132 to 137 atoms): 349 to 579 s each on 16 vCPUs (AMD EPYC, Intel Xeon).", "optB88-vdW single point on a slab in our DFT code, with a search for lower electronic states, 2 runs (132 to 137 atoms): 102 to 315 s each on 16 vCPUs (AMD EPYC, Intel Xeon).", "RPBE single point on a slab in our DFT code, with a search for lower electronic states, 2 runs (132 to 137 atoms): 89 to 103 s each on 16 vCPUs (AMD EPYC).", "rev-vdW-DF2 single point on a slab in our DFT code, with a search for lower electronic states, 2 runs (132 to 137 atoms): 83 to 1,085 s each on 16 vCPUs (AMD EPYC).", "rev-vdW-DF2 force constants of an adsorbate by finite differences in our DFT code (137 atoms): 1,339 s on 16 vCPUs (AMD EPYC)."]}